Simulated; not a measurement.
{"formula": "PtCd4", "space_group": "Im-3m", "property": "orbital make-up of the electronic states", "method": {"name": "r²SCAN, with Löwdin's projections of the states", "program": "our DFT code", "known_error": "In our tests on 61 crystals, our DFT code and VASP agreed within 0.05 eV on a centre and 1 point on a share nine times in ten, but another choice of orbitals often changes a share by 10 to 60% of itself, and typically moves a centre by 0.1 eV, or by 0.3 for an early metal's d and 0.7 for a metal's p."}, "notes": ["Our DFT code projects the states on free atoms' orbitals, made orthogonal by Löwdin's method, and our own script averages over energy, so counts and shares are approximate.", "A shell's centre is the mean energy of the middle 80% of its filled states, over all its element's atoms, and its marks are the means around their 10% and 90% points. Its count includes its share of the bonds, so a formally empty shell has one too.", "In our tests against measurement (in arXiv:1505.05245 and arXiv:2007.11150), r²SCAN put the d states of Zn and Cd 1.6 to 3.2 eV too high.", "Energies are from the Fermi level, and states are counted down to −12 eV, or −17 for Cd 4d. A shell may have gaps between its marks, so its centre is a mean and needn't be a level. Weight in a distant band can pull a mark far out, and the centre too.", "Densities of states are of both spins, and are converged to about 5%, except beside narrow peaks and in dips. Those at the Fermi level are averaged over about 0.1 eV, so beside a steep edge they take in its tail.", "These states are calculated without spin–orbit coupling, which would split Pt 5d."], "caution": "Some of these results are doubtful; see the notes after them.", "values": {"filled_shells": {"Pt 5d": {"electrons_per_atom": 9.4, "centre_eV": -3.22, "lower_mark_eV": -4.8, "upper_mark_eV": -2.4}, "Cd 4d": {"electrons_per_atom": 10.0, "centre_eV": -8.93, "lower_mark_eV": -9.4, "upper_mark_eV": -8.5}}, "states_at_the_fermi_level_per_eV_per_atom": 0.23, "mean_states_per_eV_per_atom_in_ranges_from_the_fermi_level": {"−1.5 to 0 eV": 0.3, "−0.3 to 0 eV": 0.29, "0 to 0.3 eV": 0.13, "0 to 1.5 eV": 0.28}, "shares_at_the_fermi_level_percent": {"Pt 5d": 6, "the rest": 94}, "states_at_the_fermi_level_per_eV_per_atom_of_its_element": {"Pt 5d": 0.07, "Cd 4d": 0.001}}, "structure": {"cell": {"a": 6.227}, "sites": [["Pt", "2a", 0, 0, 0], ["Cd", "8c", 0.25, 0.25, 0.25]], "relaxed_in": "r²SCAN", "starting_structure": "a calculated one from the Open Quantum Materials Database"}, "ground_state": {"method": "r²SCAN", "program": "our DFT code", "energy_above_hull_meV_per_atom": 0, "magnetic_order": "none"}, "notes_on_the_results": {"notes": ["Within 1.5 eV of the Fermi level the density of states, per eV and atom and averaged over about 0.1 eV, is highest (0.71) at +1.20 eV. Within 1.5 eV of the Fermi level it is lowest (0.100) at +0.30 eV.", "The rest of the states lies in shells that aren't named, such as most elements' outer s, or in no orbital, as between the atoms. At the Fermi level it is so large that the named shells are a poor description. Most metals' empty p shells aren't projected on, so their neighbours' counts and shares take in part of that weight."]}, "run_times": {"this_property": ["Our DFT code, r²SCAN single point with density of states (5 atoms, 8×8×8 k-mesh, 15×15×15 k-mesh for the density of states): 27 s on 4 vCPUs (Intel Xeon)."]}}